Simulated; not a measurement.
{"formula": "CuGeSiP3", "space_group": "Cm", "property": "surface energy and work function", "of": {"face": "(0 0 1)", "terminations": ["Cu, with P at 1.16 Å beneath it as cut", "P, with Si at 1.22 Å beneath it as cut"]}, "method": {"name": "r²SCAN on a slab", "program": "dft", "known_error": "In our r²SCAN tests, work functions were 0.2 eV too low on average and up to 0.7 (37 faces of 16 crystals), and five elements' mean surface energies within 21% of measurement; compounds' are untested."}, "notes": ["The surface stress is rough: in our test on one face of a metal, it went from 0.8 to 1.9 N/m with the mesh and the thickness.", "The cut breaks 8.7 Cu–P (2.26 Å) and 4.3 Ge–P (2.35 Å) bonds per nm², for the two new faces together.", "The slab's two sides differ, so its energy and stress are their means, and any pair of numbers is in the order of the terminations.", "The slab is bare and stoichiometric. A learned potential (PET-OMat) chose its cut and starting positions, from which r²SCAN relaxed it, with its middle held. A reconstruction may have been missed, and no other thickness was tried."], "caution": "The crystal's structure or ground state is in some doubt; see the notes after the results.", "values": {"mean_surface_energy_J_per_m2": 1.1, "work_function_eV": [4.59, 5.94], "mean_tensile_surface_stress_averaged_over_directions_N_per_m": 2.8, "outer_atoms_move_out_from_slab_middle_A": [{"Cu": -0.64}, {"P": -0.02}]}, "structure": {"cell": {"a": 12.36, "b": 3.73, "c": 5.319, "beta": 115.37}, "sites": [["Cu", "2a", 0, 0, 0], ["Ge", "2a", 0.3354, 0, 0.3246], ["Si", "2a", 0.6616, 0, 0.6485], ["P", "2a", 0.1611, 0, 0.9029], ["P", "2a", 0.5031, 0, 0.2412], ["P", "2a", 0.8335, 0, 0.5943]], "relaxed_in": "r²SCAN", "starting_structure": "a calculated one from the Open Quantum Materials Database", "slab": {"atoms": 18, "thickness_A": 14.4, "surface_cell": {"a": 3.73, "b": 6.46, "gamma": 73.2}}}, "ground_state": {"method": "r²SCAN", "program": "dft", "energy_above_hull_meV_per_atom": 7, "magnetic_order": "none"}, "notes_on_the_results": {"notes": ["Another cut of this face gives 1.05 J/m², as the mean of its two sides.", "The remaining notes are on the crystal's structure and ground state.", "The ground state's bands, in r²SCAN, touch or overlap only slightly, and that functional can close a real gap."]}, "run_times": {"this_property": ["The learned potential PET-OMat, first guess at the structure, which DFT may not use (6 atoms): 12 s on 4 vCPUs (Intel Xeon).", "The learned potential PET-OMat, screening and relaxations of candidate slabs, 3 runs (at most 112 atoms): from 30 s (1 face) to 2.9 min (15 faces) on 16 vCPUs, summing to 4.0 min.", "r²SCAN relaxation in a fixed cell (36 atoms, 30 k-points, cell with vacuum, 6 steps): 92 s on 16 vCPUs (Intel Xeon).", "r²SCAN single point (36 atoms, 72 k-points, cell with vacuum): 2.0 min on 16 vCPUs (AMD EPYC).", "r²SCAN single point, 2 runs: 87 s (12 atoms, 1,008 k-points) and 2.1 min (6 atoms, 1,980 k-points) on 4 vCPUs.", "r²SCAN relaxation in a fixed cell (18 atoms, 70 k-points, cell with vacuum, 6 steps): 2.5 min on 4 vCPUs (Intel Xeon).", "r²SCAN relaxation in a fixed cell, 3 runs (cell with vacuum): from 32 s (18 atoms, 70 k-points, 5 steps) to 4.7 min (36 atoms, 30 k-points, 13 steps) on 16 vCPUs (Intel Xeon), summing to 6.1 min.", "r²SCAN single point (18 atoms, 165 k-points, cell with vacuum): 3.9 min on 4 vCPUs (AMD EPYC 7R43).", "r²SCAN single point, 5 runs: from 16 s (18 atoms, 165 k-points, cell with vacuum) to 2.9 min (36 atoms, 72 k-points, cell with vacuum) on 16 vCPUs, summing to 6.3 min.", "Together these used 6.0 vCPU-hours.", "These runs were for 5 cuts of its faces together."]}}